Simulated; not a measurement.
{"material": "amorphous Sb₃₀P₈Te₆₂", "family": "selector and phase-change alloys", "design": {"base": "Te", "second": "P", "second_percent": 8, "third": "Sb", "third_percent": 30, "fourth": null, "fourth_percent": 0}, "nominal_atomic_percent": {"P": 8.0, "Sb": 30.0, "Te": 62.0}, "method": "One cell of this glass, which learned potentials quenched from the melt and DFT then relaxed. One cell's values scatter about the glass's. The melts were cooled under a load, which was chosen to bring six trial glasses near their measured densities. So fast a quench leaves more disorder than a real glass has, and the composition may really crystallise or unmix. VASP then calculated the cells in r²SCAN+rVV10 at one k-point, without spin. A cell counts as relaxed if no force is over 0.15 eV/Å. A learned potential proposes how the ions follow a strain or a field, and directions in which it slides are pinned. That can leave one cell's modulus a fifth too high. The moduli are Voigt's averages, an upper bound. Neighbours are counted within 0.4 Å of the sum of their covalent radii but not across four-membered rings, and their means are over the atoms. The mean bond length averages each kind of bond's median. The formation energy is from the elements' crystals and molecules, whose runs had their own cutoff and k-meshes, with no correction. The electrons' responses are plain r²SCAN's. The spectrum is of independent electrons on a finer mesh, with the empty bands raised by HSE06's shift. Tauc's line is fitted where α is 100,000 to 400,000 per cm. The index is at 1550 nm, from that spectrum alone. The index leaves out the defects' absorption, below the Tauc gap or under 0.25 eV in r²SCAN. A nearly gapless cell's index can be a fifth from the others'.", "check_against_measurements": {"summary": "Against measurements on chalcogenide films and glasses, this method's mean error, and its root-mean-square error in a change, were: density 3% low and 4% (32 cases, and 1 with no value); Young's modulus 14% low and 20% (32 cases); index 7% high and 11% (18 cases); dielectric constant κ 4% high and 24% (8 cases, and 2 with no value); Tauc gap 22% low and 29% (27 cases). Over amorphous materials of all sorts, they were 1% high and 2% for 50 bond lengths, and 1% high and 13% for 53 coordination numbers. Between like materials the Tauc gap did no better than predicting no change. There were too few cases to judge dielectric constant κ. No formation energy or thermal conductivity was compared.", "properties": {"density": {"bar": "met", "least_change_taken_as_resolved": "10%"}, "Young's modulus": {"bar": "missed, with an error in a change of 20%, against a bar of 13% and 44% for predicting no change", "least_change_taken_as_resolved": "22%"}, "refractive index": {"bar": "missed, with an error in a change of 11%, against a bar of 3.5% and 22% for predicting no change", "least_change_taken_as_resolved": "13%"}, "mean bond length": {"bar": "missed, with an error in a change of 2.7% among films, against a bar of 2% and 22% for predicting no change", "least_change_taken_as_resolved": "4%"}, "mean coordination number": {"bar": "missed, with an error in a change of 13% (15% among films), against a bar of 10% and 69% for predicting no change", "least_change_taken_as_resolved": "17%"}}, "failed": {"Tauc gap, between like materials": "an error in a change of 29%, against a bar of 9% and 24% for predicting no change"}}, "atoms_in_the_cell": {"P": 8, "Sb": 30, "Te": 62}, "density_g_per_cm3": 5.737, "youngs_modulus_gpa": 20.719, "mean_coordination": 2.6, "mean_bond_length_angstrom": 2.836, "formation_energy_ev_per_atom": 0.053, "refractive_index": 4.877, "bulk_modulus_gpa": 19.112, "shear_modulus_gpa": 7.852, "hse06_gap_between_levels_at_gamma_ev": 0.319, "failures": ["It gave no response to a field. Its gap in r²SCAN is under 0.25 eV, which is too narrow for a finite field."], "structure_from_the_learned_potential": {"cubic_cell_side_angstrom": 14.845, "positions_angstrom": {"P": [[2.738, 1.142, 10.731], [9.091, 5.721, 11.879], [11.364, 9.541, 1.625], [0.8, 0.331, 11.54], [14.543, 0.559, 9.626], [2.431, 6.533, 7.962], [4.166, 7.774, 7.394], [1.668, 1.188, 8.746]], "Sb": [[3.168, 0.193, 3.004], [11.322, 4.854, 12.874], [0.885, 6.281, 5.87], [13.233, 6.323, 3.237], [11.503, 3.22, 1.747], [5.937, 9.617, 4.318], [7.65, 4.144, 0.212], [1.207, 12.509, 11.793], [7.677, 5.775, 8.508], [8.206, 11.514, 0.626], [5.214, 6.715, 13.062], [6.641, 0.969, 1.025], [9.659, 12.321, 7.71], [9.293, 6.468, 4.909], [2.226, 10.642, 4.27], [4.366, 9.817, 10.662], [7.342, 0.357, 6.804], [12.041, 6.042, 8.625], [4.677, 12.688, 13.832], [14.548, 6.593, 10.27], [12.557, 11.871, 1.837], [10.983, 12.9, 13.154], [3.522, 4.188, 7.621], [3.525, 3.986, 0.458], [14.099, 0.717, 13.678], [1.932, 8.909, 13.946], [14.608, 3.739, 10.886], [8.421, 10.502, 11.54], [11.407, 0.577, 5.274], [14.539, 13.025, 6.31]], "Te": [[14.148, 7.831, 14.585], [4.986, 0.71, 13.454], [11.712, 12.568, 5.429], [14.461, 9.403, 6.137], [1.01, 13.053, 3.433], [5.577, 13.335, 1.984], [2.416, 4.006, 5.011], [10.504, 9.448, 7.638], [2.502, 7.559, 1.938], [8.417, 0.788, 3.795], [7.641, 8.062, 2.301], [5.221, 6.955, 10.151], [8.319, 6.777, 13.978], [14.114, 0.952, 6.266], [2.312, 1.196, 0.161], [7.848, 12.672, 5.391], [0.179, 9.307, 2.787], [3.88, 12.833, 10.921], [3.983, 7.628, 4.862], [10.195, 13.494, 1.359], [11.527, 3.699, 10.223], [7.741, 3.551, 10.516], [11.888, 0.476, 11.932], [5.054, 2.686, 2.653], [6.762, 14.096, 9.443], [7.087, 10.942, 9.101], [2.386, 6.196, 13.116], [12.725, 7.736, 12.189], [7.889, 8.286, 6.573], [4.112, 10.433, 2.158], [5.866, 1.94, 9.155], [11.097, 6.113, 1.311], [0.522, 1.851, 2.457], [14.232, 3.59, 13.745], [1.48, 9.387, 11.151], [14.113, 12.896, 9.213], [9.696, 2.58, 13.827], [4.093, 0.677, 5.792], [13.517, 11.852, 14.022], [12.951, 0.418, 2.031], [7.842, 13.014, 12.901], [1.182, 5.036, 2.037], [5.606, 3.727, 13.035], [5.297, 9.638, 13.516], [9.723, 7.569, 10.343], [12.79, 3.759, 4.308], [10.921, 11.5, 10.624], [14.258, 4.486, 7.532], [11.794, 7.873, 5.196], [2.606, 13.984, 7.559], [5.14, 6.362, 1.349], [2.691, 3.625, 11.119], [9.038, 3.412, 3.156], [10.053, 0.642, 7.823], [6.037, 4.677, 6.43], [13.292, 9.73, 8.611], [4.958, 11.517, 6.469], [10.204, 9.825, 14.254], [3.031, 10.006, 7.868], [9.453, 10.103, 3.166], [9.83, 4.537, 6.963], [1.929, 12.414, 14.605]]}}, "structure_relaxed_by_dft": {"cubic_cell_side_angstrom": 15.065, "positions_angstrom": {"P": [[2.788, 1.133, 10.791], [9.27, 5.893, 12.074], [11.303, 9.63, 1.568], [0.952, 0.306, 11.704], [14.847, 0.504, 9.828], [2.548, 6.572, 8.134], [4.295, 7.747, 7.469], [1.697, 1.167, 8.821]], "Sb": [[3.043, 0.216, 3.207], [11.494, 4.786, 13.024], [0.995, 6.203, 6.063], [13.563, 6.301, 3.357], [11.123, 3.356, 2.141], [5.912, 9.691, 4.411], [7.712, 4.193, 0.155], [1.31, 12.711, 11.977], [7.852, 6.046, 8.488], [8.257, 11.919, 0.551], [5.304, 6.824, 13.228], [6.557, 1.011, 1.104], [9.807, 12.425, 7.827], [9.561, 6.754, 4.887], [2.222, 10.845, 4.353], [4.489, 9.983, 10.823], [7.693, 0.474, 6.73], [12.504, 6.164, 8.909], [4.676, 12.979, 14.009], [14.818, 6.606, 10.639], [12.612, 11.863, 1.872], [11.293, 13.122, 13.315], [3.642, 4.215, 7.881], [3.455, 3.868, 0.528], [14.348, 0.72, 13.881], [2.058, 9.022, 14.08], [14.83, 3.743, 11.041], [8.587, 10.707, 11.634], [11.782, 0.36, 5.262], [14.863, 13.132, 6.446]], "Te": [[14.482, 7.939, 14.769], [4.784, 0.779, 13.743], [12.085, 12.581, 5.58], [14.647, 9.337, 6.291], [1.011, 13.21, 3.384], [5.473, 13.597, 2.009], [2.522, 3.922, 5.287], [10.683, 9.591, 7.738], [2.64, 7.632, 1.906], [8.477, 1.219, 3.73], [7.527, 8.095, 2.232], [5.373, 7.13, 10.314], [8.508, 6.83, 14.247], [14.403, 0.846, 6.268], [2.161, 1.2, 0.321], [8.062, 12.983, 5.531], [0.282, 9.231, 2.881], [3.988, 13.082, 11.101], [3.954, 7.734, 4.951], [10.365, 13.616, 1.526], [11.564, 3.826, 10.281], [7.845, 3.847, 10.751], [12.219, 0.417, 12.007], [4.995, 2.73, 2.736], [7.098, 14.642, 9.543], [7.291, 11.284, 9.192], [2.501, 6.32, 13.214], [12.98, 7.755, 12.468], [7.983, 8.412, 6.6], [4.098, 10.499, 2.27], [5.816, 2.01, 9.598], [11.59, 6.058, 1.244], [0.409, 1.903, 2.634], [14.24, 3.592, 13.892], [1.657, 9.659, 11.282], [14.312, 13.142, 9.322], [9.84, 2.614, 14.092], [4.244, 0.604, 5.901], [13.611, 11.754, 14.276], [13.127, 0.686, 1.768], [7.948, 13.236, 13.053], [1.308, 5.025, 2.005], [5.986, 3.857, 12.909], [5.43, 9.714, 13.687], [9.808, 7.734, 10.528], [12.644, 3.883, 4.527], [11.187, 11.622, 10.882], [14.501, 4.434, 7.679], [12.156, 8.312, 4.94], [2.674, 14.203, 7.664], [5.31, 6.309, 1.212], [2.598, 3.618, 11.389], [8.532, 3.996, 3.302], [10.4, 0.773, 7.722], [6.058, 4.863, 6.58], [13.34, 9.753, 8.736], [4.832, 11.581, 6.514], [10.076, 10.014, 14.485], [3.095, 9.927, 7.989], [9.514, 9.993, 3.29], [9.968, 4.83, 6.917], [2.008, 12.635, 14.756]]}}, "run_times": ["melt and quench on a learned NEP in LAMMPS, and an anneal on PET-MAD-S 1.6, 6 runs (100 atoms): 720 to 1,008 s each on 4 vCPUs (Intel Xeon).", "r²SCAN+rVV10 relaxation in VASP, 5 runs (100 atoms): 913 to 2,842 s each on 16 vCPUs (AMD EPYC).", "a step, with no result, 3 runs: 105 to 149 s each on 16 vCPUs (AMD EPYC, Intel Xeon).", "r²SCAN+rVV10 elastic constants in VASP, 5 runs (100 atoms): 1,403 to 2,085 s each on 16 vCPUs (AMD EPYC, Intel Xeon).", "HSE06 levels in VASP, 3 runs (100 atoms): 185 to 191 s each on 16 vCPUs (Intel Xeon).", "r²SCAN optical spectrum in VASP, 3 runs (100 atoms): 871 to 1,094 s each on 16 vCPUs (AMD EPYC)."]}